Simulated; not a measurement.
{"formula": "AlVO4", "space_group": "C2/m", "property": "surface energy and band edges", "of": {"face": "(0 1 0)", "termination": "AlVO4, with AlVO4 at 1.80 Å beneath it as cut"}, "method": {"name": "r²SCAN on a slab, with HSE06 for the band edges that are marked so", "program": "dft", "known_error": "In our tests on ten faces, ionisation energies were on average 0.4 eV off in HSE06 and 0.8 in r²SCAN, and up to 1.1 and 1.7 too low (MgO), and seven faces' affinities 0.3 and 0.4 eV off on average, and up to 0.9 and 1.2; the surface energy is untested."}, "notes": ["The band edges are the crystal's own, and leave out the face's states in the gap.", "The cut breaks 5.7 Al–O (1.84 Å) and 5.7 V–O (1.87 Å) bonds per nm², for the two new faces together.", "The slab is bare and stoichiometric. A learned potential (PET-OMat) chose its cut and starting positions, from which r²SCAN relaxed it, with its middle held. A reconstruction may have been missed.", "The remaining notes are on the crystal's structure and ground state.", "In our tests on thirteen oxides of pentavalent V, the gap in r²SCAN was from 13% narrower than the measured one to 30% wider, and more often wider."], "caution": "Some of these results are doubtful; see the notes after them.", "structure": {"cell": {"a": 11.665, "b": 3.601, "c": 6.372, "beta": 107.87}, "sites": [["Al", "4i", 0.2053, 0, 0.3179], ["V", "4i", 0.1012, 0, 0.7386], ["O", "4i", 0.0515, 0, 0.3465], ["O", "4i", 0.1405, 0, 0.0088], ["O", "4i", 0.2616, 0, 0.6476], ["O", "4i", 0.3667, 0, 0.3027]], "relaxed_in": "r²SCAN", "starting_structure": "a calculated one from the Alexandria database", "slab": {"atoms": 108, "thickness_A": 16.2, "surface_cell": {"a": 6.37, "b": 11.45, "gamma": 104.1}}}, "values": {"surface_energy_J_per_m2": 1.06, "ionisation_energy_eV": 7.58, "electron_affinity_eV": 4.86, "ionisation_energy_hse06_eV": 8.33, "electron_affinity_hse06_eV": 4.45, "gap_at_face_eV": 2.08, "filled_surface_states_above_valence_top_eV": 0.46, "empty_surface_states_below_conduction_bottom_eV": 0.18, "tensile_surface_stress_averaged_over_directions_N_per_m": 2.8, "outer_atoms_move_out_from_slab_middle_A": {"O": {"least": -0.02, "greatest": 0.31}, "V": -0.11, "Al": -0.09}}, "ground_state": {"method": "r²SCAN", "program": "dft", "energy_above_hull_meV_per_atom": 11, "magnetic_order": "none"}, "notes_on_the_results": {"notes": ["The surface energy isn't converged with thickness: a thinner slab gives 0.96 J/m².", "The remaining notes are on the crystal's structure and ground state.", "The crystal lies 11 meV per atom above another structure of this formula, one from the Materials Project in space group P-1."]}, "run_times": {"this_property": ["The learned potential PET-OMat, first guess at the structure, which DFT may not use (12 atoms): 7 s on 4 vCPUs (AMD EPYC).", "The learned potential PET-OMat, screening and relaxations of candidate slabs, 3 runs (at most 128 atoms): from 53 s (1 face) to 6.0 min (14 faces) on 16 vCPUs (AMD EPYC), summing to 7.8 min.", "r²SCAN relaxation in a fixed cell, 6 runs (cell with vacuum): from 9 s (24 atoms, 15 k-points, 5 steps) to 36 s (108 atoms, 6 k-points, 8 steps) on 16 vCPUs, summing to 1.9 min.", "r²SCAN single point, 7 runs: from 8 s (12 atoms, 144 k-points) to 23 s (24 atoms, 24 k-points, cell with vacuum) on 4 vCPUs (AMD EPYC), summing to 90 s.", "r²SCAN single point, 5 runs (cell with vacuum): from 12 s (36 atoms, 36 k-points) to 29 s (108 atoms, 8 k-points) on 16 vCPUs (AMD EPYC), summing to 84 s.", "r²SCAN single point with band energies, 3 runs (cell with vacuum): from 21 s (36 atoms, 24 k-points, bands at 26 k-points) to 57 s (108 atoms, 8 k-points, bands at 17 k-points) on 16 vCPUs (AMD EPYC), summing to 1.7 min.", "r²SCAN single point with band energies, 2 runs (12 atoms, bands at 1 k-point): 8 s (80 k-points) and 8 s (72 k-points) on 4 vCPUs (AMD EPYC).", "HSE06 single point with band energies (12 atoms, 80 k-points, bands at 8 k-points): 16 s on 16 vCPUs (AMD EPYC).", "HSE06 single point, 3 runs (cell with vacuum): from 19 s (24 atoms, 8 k-points) to 71 s (72 atoms, 4 k-points) on 16 vCPUs (AMD EPYC), summing to 1.8 min.", "Together these used 4.1 vCPU-hours.", "These runs were for 3 cuts of its faces together."]}}